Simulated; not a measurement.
{"title": "GeCl₄(g) → GeCl₃* + Cl*, at two bonded surface atoms (bare Ge and bare Ge) on otherwise H-covered Ge(110)", "sort": "dissociative adsorption", "process": "epitaxy on Ge from the vapour, or its doping, pretreatment or contamination", "equation": "GeCl₄(g) → GeCl₃* + Cl*", "surface": "H-covered Ge(110): unreconstructed. Each dangling bond bears H, except at the reacting site. The site is two bonded surface atoms (Ge and Ge), which are bare. What it costs to uncover a site isn't counted. In the equation, * marks a group on the surface.", "molecules": ["germanium tetrachloride"], "series": [{"series": "dissociative adsorption, as the reaction changes (crystal: Ge; face: (110); cover of the other sites: H; at two bonded surface atoms (bare Ge and bare Ge))", "what_changes": "the reaction", "here": "GeCl₄(g) → GeCl₃* + Cl*"}, {"series": "dissociative adsorption, as the crystal changes (reaction: GeCl₄(g) → GeCl₃* + Cl*; face: (110); cover of the other sites: H; site: two bonded surface atoms)", "what_changes": "the crystal", "here": "Ge, at two bonded surface atoms (bare Ge and bare Ge)"}, {"series": "dissociative adsorption, as the face changes (reaction: GeCl₄(g) → GeCl₃* + Cl*; crystal: Ge; cover of the other sites: H)", "what_changes": "the face", "here": "(110), at two bonded surface atoms (bare Ge and bare Ge)"}], "method": {"slab": "The slab has 5 atomic layers, and was built at the bulk's r²SCAN+rVV10 lattice constants. Its lowest layer is held, as is the underside's ending of H. The top's reconstruction and cover were chosen, and weren't tested against others. For this record DFT relaxed all but the 24 held atoms of the slab's 82 (Ge₆₀H₂₂), in a periodic cell of 12.00 by 11.31 Å at 90° (1.36 nm²) that is 27.5 Å high.", "dft": "Plane-wave PAW DFT in our DFT code, with a cutoff of 510 eV (around which the plane waves fade out), a 2×2 mesh of k-points shifted from Γ by 0.5 and 0.5 of a step, Gaussian smearing of 0.02 eV and a dipole correction. Each gas is one molecule in a box, at the same cutoff. Structures were converged on r²SCAN+rVV10's own forces, to 0.03 eV/Å unless a doubt says otherwise, by our optimiser, in which a learned potential only chooses the next point. Each energy is then a single point with a search for lower electronic states, magnetic ones included. The values in HSE06-D3(BJ), rev-vdW-DF2 and RPBE are such single points on r²SCAN+rVV10's structures, and not those methods' own minima or saddles. RPBE has no dispersion term, so can put a state that dispersion binds, as it does a large adsorbed molecule, far too high.", "search": "Paths were searched with the potential PET-MAD (PET-MAD-S 1.6, learned from r²SCAN without spin), with D3(BJ) added. From 2 choices of reacting atoms it relaxed 95 poses with the bonds half made, tried to climb from 1 of them to saddles, and drove the bonds from 10 other starts, and found 9 paths, repeats included. 2 of the lowest paths were then tried in DFT. The record gives one that runs downhill from the gas if there is one, and otherwise the lowest, preferring those without side reactions. Each saddle has a negative curvature in DFT, and was followed down on both sides. A lower path, or another reaction altogether, may exist. Any barrier between the gas and the path's start wasn't searched for in DFT.", "clusters": "A value “on a cluster” is the slab's in HSE06-D3(BJ), plus the named method's less HSE06-D3(BJ)'s on H12Cl4Ge7, which is cut from each structure around the reacting atoms, with H on its 10 cut bonds. A gas is its own cluster. Those runs are our DFT code's, all-electron and scalar-relativistic, with the functionals in x2c-TZVPPall with added diffuse functions, and with no counterpoise correction. Whatever the cluster leaves out, such as most of a molecule's binding by dispersion, stays the hybrid's. As a test of the cut, the change from r²SCAN+rVV10 to HSE06-D3(BJ) in the barrier differs by 0.00 eV between cluster and slab, or 1% of that value.", "zero_point_terms": "They are harmonic, from the vibrations of 13 atoms at and around the reacting bonds, with all the others held. Each is for r²SCAN+rVV10's own states, and needn't suit a method whose value is between others.", "warnings": "The optimiser's points go through the program's interface for dynamics, which can warn of a trajectory's energy whenever the search jumps to an unrelated structure. A real change of electronic state at a given structure shows against its single point, and is then listed as a doubt."}, "known_errors": ["This sort of step missed our check against measurements. Against 3 measured activation energies of hydrides' and HCl's sticking on Si(001) and Ge(001), with zero-point terms added and the lowest of our mechanisms for each, r²SCAN+rVV10 was off by 0.33 eV on average (98% of their mean size), and too low in each. On the same structures the error was 0.26 eV (77%) in HSE06-D3(BJ), 0.21 eV (62%) in rev-vdW-DF2, 0.19 eV (57%) in RPBE. An apparent activation energy of sticking is only a rough measure of the saddle's energy from the gas.", "In 94 random steps of this kind, a second search with two to four times the tries found a path more than 0.1 eV lower, or one with no barrier, in 6, where barriers averaged 1.0 eV. Six slower ones hadn't ended, and neither search can find a mechanism that wasn't among its routes.", "On our structures, mostly of non-metals, VASP's single points repeated 133 of r²SCAN+rVV10's barriers to 0.008 eV on average (1% of their mean size), and 159 reaction energies to 0.012 eV (1%). A finer k-mesh moved such values by under 0.01 eV on average (under 1%), and by 0.17 eV at most.", "Energies are electronic ones, extrapolated to no smearing, with no zero-point, thermal or entropy terms and no spin–orbit coupling. They hold for this slab and coverage, and the slab's size wasn't varied for this case."], "reacting_bonds": {"site_and_mechanism": "GeCl₃ goes to a surface Ge atom and Cl to the other", "bonds_to_form": ["Ge83–Ge4", "Cl84–Ge8"], "bonds_to_break": ["Ge83–Cl84"]}, "outcome": "One saddle was found on the path.", "values": [{"quantity": "barrier", "definition": "The energy of the saddle less that of the path's start.", "eV": {"r²SCAN+rVV10": 0.25, "HSE06-D3(BJ)": 0.29, "rev-vdW-DF2": 0.25, "RPBE": 0.44, "ωB97M-V on a cluster": 0.35}, "agreement": "The slab's 3 methods with dispersion span 0.04 eV, or 16% of r²SCAN+rVV10's value.", "zero_point_term_to_add_eV": {"r²SCAN+rVV10": 0.0}}, {"quantity": "saddle's energy from the gas", "definition": "The energy of the saddle less that of the reactants apart. It's negative where the saddle lies below the gas's level.", "eV": {"r²SCAN+rVV10": -0.13, "HSE06-D3(BJ)": -0.27, "rev-vdW-DF2": -0.1, "RPBE": 0.69, "ωB97M-V on a cluster": -0.17}, "agreement": "The slab's 3 methods with dispersion agree on the sign, and span 0.17 eV, or 131% of r²SCAN+rVV10's value. RPBE, without dispersion, has the opposite sign to r²SCAN+rVV10.", "zero_point_term_to_add_eV": {"r²SCAN+rVV10": 0.01}}, {"quantity": "reverse barrier", "definition": "The energy of the saddle less that of the path's end.", "eV": {"r²SCAN+rVV10": 2.11, "HSE06-D3(BJ)": 2.2, "rev-vdW-DF2": 1.84, "RPBE": 1.63, "ωB97M-V on a cluster": 2.23}, "agreement": "The slab's 3 methods with dispersion span 0.36 eV, or 17% of r²SCAN+rVV10's value.", "zero_point_term_to_add_eV": {"r²SCAN+rVV10": -0.02}}, {"quantity": "largest rise", "definition": "Each method's own largest rise from one state to a later one, between the reactants and the products, among the states that it calculated. In r²SCAN+rVV10 it's from the path's start to the saddle.", "eV": {"r²SCAN+rVV10": 0.25, "HSE06-D3(BJ)": 0.29, "rev-vdW-DF2": 0.25, "RPBE": 0.69, "ωB97M-V on a cluster": 0.35}, "agreement": "The slab's 3 methods with dispersion span 0.04 eV, or 16% of r²SCAN+rVV10's value.", "zero_point_term_to_add_eV": {"r²SCAN+rVV10": 0.0}}, {"quantity": "adsorption energy", "definition": "The energy of the path's start less that of the reactants apart. It's negative where the gas binds, before it reacts. Only places near the reacting sites were searched.", "eV": {"r²SCAN+rVV10": -0.39, "HSE06-D3(BJ)": -0.55, "rev-vdW-DF2": -0.35, "RPBE": 0.25, "ωB97M-V on a cluster": -0.52}, "agreement": "The slab's 3 methods with dispersion agree on the sign, and span 0.20 eV, or 51% of r²SCAN+rVV10's value. RPBE, without dispersion, has the opposite sign to r²SCAN+rVV10.", "zero_point_term_to_add_eV": {"r²SCAN+rVV10": 0.01}}, {"quantity": "reaction energy", "definition": "The energy of the path's end less that of the reactants apart. It's negative where the step releases energy. The product is the minimum in which this path ends, and may not be the lowest.", "eV": {"r²SCAN+rVV10": -2.25, "HSE06-D3(BJ)": -2.47, "rev-vdW-DF2": -1.94, "RPBE": -0.94, "ωB97M-V on a cluster": -2.4}, "agreement": "The slab's 3 methods with dispersion agree on the sign, and span 0.53 eV, or 24% of r²SCAN+rVV10's value. RPBE, without dispersion, has the same sign as r²SCAN+rVV10.", "zero_point_term_to_add_eV": {"r²SCAN+rVV10": 0.03}}], "rate_constants": {"about": "log₁₀ of rates in s⁻¹ over one saddle at one site, by harmonic transition-state theory. Each takes its method's energies, and r²SCAN+rVV10's quantum vibrations of the atoms that the zero-point terms cover, with those under 50 cm⁻¹ raised to that. The spread is that of the methods with dispersion. It isn't the whole error, since tunnelling, other paths, anharmonic motion and the other atoms' entropy are left out. None is given where a barrier is too low for the theory, or from a molecule that the method binds by under 3kT. They haven't been checked against measurements, and aren't rates of growth or etching.", "tables": [{"of": "From the gas over the saddle. It's for a free site and an ideal gas at 1 Torr, and holds while adsorbed molecules mostly desorb again. None is given where they would mostly fill the site.", "rates": [{"celsius": 300, "log10_per_second": {"r²SCAN+rVV10": 1.8, "HSE06-D3(BJ)": 3.0, "rev-vdW-DF2": 1.5, "RPBE": -5.4, "ωB97M-V on a cluster": 2.1}, "spread_in_decades": 1.5}, {"celsius": 400, "log10_per_second": {"r²SCAN+rVV10": 1.7, "HSE06-D3(BJ)": 2.8, "rev-vdW-DF2": 1.5, "RPBE": -4.4, "ωB97M-V on a cluster": 2.0}, "spread_in_decades": 1.3}, {"celsius": 500, "log10_per_second": {"r²SCAN+rVV10": 1.7, "HSE06-D3(BJ)": 2.6, "rev-vdW-DF2": 1.5, "RPBE": -3.6, "ωB97M-V on a cluster": 2.0}, "spread_in_decades": 1.1}]}, {"of": "From the path's start over the saddle. The molecule can desorb instead, so this doesn't rank gases by how readily they react.", "rates": [{"celsius": 300, "log10_per_second": {"r²SCAN+rVV10": 9.9, "HSE06-D3(BJ)": 9.6, "rev-vdW-DF2": 9.9, "RPBE": null, "ωB97M-V on a cluster": 9.1}, "spread_in_decades": 0.8}, {"celsius": 400, "log10_per_second": {"r²SCAN+rVV10": 10.2, "HSE06-D3(BJ)": 10.0, "rev-vdW-DF2": 10.2, "RPBE": null, "ωB97M-V on a cluster": 9.5}, "spread_in_decades": 0.7}, {"celsius": 500, "log10_per_second": {"r²SCAN+rVV10": 10.5, "HSE06-D3(BJ)": 10.3, "rev-vdW-DF2": 10.5, "RPBE": null, "ωB97M-V on a cluster": 9.9}, "spread_in_decades": 0.6}]}, {"of": "Backwards from the path's end over the saddle.", "rates": [{"celsius": 300, "log10_per_second": {"r²SCAN+rVV10": -5.6, "HSE06-D3(BJ)": -6.4, "rev-vdW-DF2": -3.2, "RPBE": -1.4, "ωB97M-V on a cluster": -6.7}, "spread_in_decades": 3.5}, {"celsius": 400, "log10_per_second": {"r²SCAN+rVV10": -2.9, "HSE06-D3(BJ)": -3.5, "rev-vdW-DF2": -0.8, "RPBE": 0.8, "ωB97M-V on a cluster": -3.8}, "spread_in_decades": 3.0}, {"celsius": 500, "log10_per_second": {"r²SCAN+rVV10": -0.8, "HSE06-D3(BJ)": -1.4, "rev-vdW-DF2": 0.9, "RPBE": 2.3, "ωB97M-V on a cluster": -1.6}, "spread_in_decades": 2.5}]}]}, "states": {"about": "All of these are r²SCAN+rVV10's, unless a key names another method. An atom's number is its place in the cell, and a bonded neighbour is any atom within about 1.3 times the sum of the covalent radii, which at a saddle can be a mere contact. Energies count from the surface before the step, with any arriving gas far away. An imaginary wavenumber is from DFT's curvature along a direction that the optimiser's model gave, so its size is a lower limit. Stiff vibrations are the harmonic ones above 1300 cm⁻¹, of the atoms around the reacting bonds alone. Bader's charges are left out where their basins were doubtful, and on a slab with covalent bonds between like atoms, where their signs can mislead. Löwdin's are on another scale, and are too positive by the electrons that their orbitals miss, as their mean shows. A slab's gap and edges are those of the whole thin slab at its k-points, surface states and underside included, so they aren't the material's own. Those points omit Γ, so they can overstate even the slab's gap, and serve only to compare states. Where a molecule has no bound empty level, its LUMO is a state of its box. The dipole is the whole cell's, and is positive where its positive end is on top.", "in_order": [{"state": "the surface before the step", "is": "a minimum", "stiff_vibrations_per_cm": [2015, 2043], "bonded_neighbours_Å": {"Ge4": "Ge8 2.43, Ge7 2.43, Ge16 2.43", "Ge8": "Ge4 2.43, Ge5 2.50, Ge20 2.57"}, "loewdin_charges_e": {"Ge4": 0.18, "Ge8": -0.08, "mean of all atoms": 0.03}, "gap_eV": {"r²SCAN+rVV10": 0.98, "HSE06-D3(BJ)": 1.33}, "band_edges_from_the_vacuum_eV": {"r²SCAN+rVV10": {"highest_filled": -5.0, "lowest_empty": -4.02}, "HSE06-D3(BJ)": {"highest_filled": -5.14, "lowest_empty": -3.81}}, "dipole_e_Å": -0.06}, {"state": "the arriving gas", "is": "a molecule of GeCl₄", "lengths_Å": {"Ge83–Cl84": 2.11}, "bonded_neighbours_Å": {"Ge83": "Cl84 2.11, Cl85 2.11, Cl86 2.11, Cl87 2.11", "Cl84": "Ge83 2.11"}, "loewdin_charges_e": {"Ge83": 1.06, "Cl84": -0.19, "mean of all atoms": 0.06}, "homo_lumo_gap_eV": {"r²SCAN+rVV10": 5.29, "HSE06-D3(BJ)": 6.33}}, {"state": "the path's start", "is": "a minimum", "energy_eV": -0.39, "lengths_Å": {"Ge83–Ge4": 4.32, "Cl84–Ge8": 3.27, "Ge83–Cl84": 2.13}, "stiff_vibrations_per_cm": [2020, 2050], "bonded_neighbours_Å": {"Ge4": "Ge8 2.43, Ge7 2.50, Ge16 2.56", "Ge8": "Ge4 2.43, Ge5 2.44, Ge20 2.44", "Ge83": "Cl86 2.11, Cl85 2.11, Cl87 2.11, Cl84 2.13", "Cl84": "Ge83 2.13"}, "loewdin_charges_e": {"Ge4": -0.11, "Ge8": 0.18, "Ge83": 1.04, "Cl84": -0.17, "mean of all atoms": 0.03}, "gap_eV": {"r²SCAN+rVV10": 1.09, "HSE06-D3(BJ)": 1.44}, "dipole_e_Å": 0.07}, {"state": "the saddle", "is": "a saddle", "energy_eV": -0.13, "lengths_Å": {"Ge83–Ge4": 3.36, "Cl84–Ge8": 2.61, "Ge83–Cl84": 2.26}, "angles_deg": {"Cl84–Ge83–Ge4": 75, "Ge83–Cl84–Ge8": 104}, "imaginary_wavenumber_per_cm": 97, "stiff_vibrations_per_cm": [2031, 2067], "bonded_neighbours_Å": {"Ge4": "Ge8 2.43, Ge7 2.48, Ge16 2.50", "Ge8": "Ge4 2.43, Ge5 2.44, Ge20 2.44, Cl84 2.61", "Ge83": "Cl86 2.13, Cl85 2.13, Cl87 2.14, Cl84 2.26", "Cl84": "Ge83 2.26, Ge8 2.61"}, "loewdin_charges_e": {"Ge4": -0.14, "Ge8": 0.22, "Ge83": 0.96, "Cl84": -0.12, "mean of all atoms": 0.03}, "gap_eV": {"r²SCAN+rVV10": 0.77, "HSE06-D3(BJ)": 1.19}, "dipole_e_Å": -0.16}, {"state": "the path's end", "is": "a minimum", "energy_eV": -2.25, "lengths_Å": {"Ge83–Ge4": 2.5, "Cl84–Ge8": 2.2, "Ge83–Cl84": 4.17}, "stiff_vibrations_per_cm": [2080, 2083], "bonded_neighbours_Å": {"Ge4": "Ge7 2.45, Ge8 2.45, Ge16 2.47, Ge83 2.50", "Ge8": "Cl84 2.20, Ge5 2.44, Ge20 2.44, Ge4 2.45", "Ge83": "Cl86 2.16, Cl87 2.16, Cl85 2.17, Ge4 2.50", "Cl84": "Ge8 2.20"}, "loewdin_charges_e": {"Ge4": -0.02, "Ge8": 0.31, "Ge83": 0.77, "Cl84": -0.26, "mean of all atoms": 0.03}, "gap_eV": {"r²SCAN+rVV10": 1.93, "HSE06-D3(BJ)": 2.34}, "dipole_e_Å": -0.59}]}, "structures": {"about": "Positions in Å of the reacting groups and the atoms that hold them, with the vacuum along +z. The slab is periodic in its plane, so two bonded atoms may be printed a cell apart. The minima and saddles are r²SCAN+rVV10's.", "the path's start": "Ge4 1.89 3.95 15.65; Ge5 5.96 4.23 15.14; Ge7 0.05 5.58 15.20; Ge8 3.77 5.27 14.87; Ge16 2.05 2.91 13.32; Ge20 3.97 7.08 13.23; Ge83 3.58 5.84 19.15; Cl84 4.40 7.01 17.56; Cl85 1.47 5.89 19.02; Cl86 4.28 3.86 19.00; Cl87 4.21 6.69 20.98", "the saddle": "Ge4 1.95 4.01 15.52; Ge5 6.03 4.25 15.15; Ge7 0.08 5.61 15.18; Ge8 3.87 5.36 14.90; Ge16 2.00 2.85 13.31; Ge20 4.00 7.13 13.21; Ge83 2.91 4.96 18.60; Cl84 3.73 6.55 17.22; Cl85 0.80 4.86 18.83; Cl86 3.97 3.12 18.59; Cl87 3.55 5.91 20.41", "the path's end": "Ge4 1.98 4.26 15.23; Ge5 6.05 4.24 15.20; Ge7 -0.01 5.67 15.21; Ge8 4.03 5.61 15.13; Ge16 2.00 2.78 13.25; Ge20 3.99 7.10 13.20; Ge83 2.06 3.37 17.56; Cl84 3.98 7.00 16.83; Cl85 1.78 1.31 18.16; Cl86 3.94 3.85 18.50; Cl87 0.55 4.43 18.68"}, "run_times": ["relaxations with the learned potential PET-MAD and D3(BJ) (82 atoms): 18 s on 8 vCPUs (Intel Xeon).", "search for the step's paths with the learned potential PET-MAD and D3(BJ) (87 atoms): 2,003 s on 16 vCPUs (AMD EPYC).", "r²SCAN+rVV10 relaxation in our DFT code, with the learned potential PET-MAD choosing the steps, 3 runs (82 to 87 atoms): 131 to 412 s each on 16 vCPUs (AMD EPYC, Intel Xeon).", "r²SCAN+rVV10 single point in our DFT code, with a search for lower electronic states, 6 runs (82 to 87 atoms): 142 to 655 s each on 16 vCPUs (AMD EPYC, Intel Xeon).", "r²SCAN+rVV10 relaxation of a molecule in our DFT code, with the learned potential PET-MAD choosing the steps (5 atoms): 18 s on 8 vCPUs (AMD EPYC).", "r²SCAN+rVV10 single point of a molecule in our DFT code, with a search for lower electronic states (5 atoms): 20 s on 8 vCPUs (AMD EPYC).", "r²SCAN+rVV10 search for saddles and their ends in our DFT code, with the learned potential PET-MAD choosing the steps (87 atoms): 4,902 s on 16 vCPUs (Intel Xeon).", "rev-vdW-DF2 single point of a molecule in our DFT code, with a search for lower electronic states (5 atoms): 14 s on 8 vCPUs (AMD EPYC).", "RPBE single point of a molecule in our DFT code, with a search for lower electronic states (5 atoms): 8 s on 8 vCPUs (AMD EPYC).", "HSE06-D3(BJ) single point of a molecule in our DFT code, with a search for lower electronic states (5 atoms): 18 s on 8 vCPUs (AMD EPYC).", "rev-vdW-DF2 single point in our DFT code, with a search for lower electronic states (82 atoms): 182 s on 16 vCPUs (AMD EPYC).", "RPBE single point in our DFT code, with a search for lower electronic states (82 atoms): 160 s on 16 vCPUs (Intel Xeon).", "HSE06-D3(BJ) single point in our DFT code, with a search for lower electronic states (82 atoms): 23 s on one H200.", "rev-vdW-DF2 single points on 3 structures in our DFT code, with a search for lower electronic states (87 atoms): 442 s on 16 vCPUs (AMD EPYC).", "RPBE single points on 3 structures in our DFT code, with a search for lower electronic states (87 atoms): 638 s on 16 vCPUs (Intel Xeon).", "HSE06-D3(BJ) single points on 3 structures in our DFT code, with a search for lower electronic states (87 atoms): 88 s on one H100.", "r²SCAN+rVV10 force constants by finite differences in our DFT code, 4 runs (82 to 87 atoms): 974 to 1,734 s each on 16 vCPUs (AMD EPYC, Intel Xeon).", "r²SCAN+rVV10 force constants by finite differences in our DFT code (5 atoms): 67 s on 8 vCPUs (AMD EPYC).", "single points of a molecule or a capped cluster in HSE06-D3(BJ), ωB97M-V, r²SCAN+rVV10, in a triple-zeta basis, in our DFT code, 5 runs (5 to 23 atoms): 5 to 174 s each on 8 vCPUs (AMD EPYC, Intel Xeon)."]}